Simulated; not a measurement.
{"formula": "ScHfNiRu", "space_group": "F-43m", "property": "orbital make-up of the electronic states", "method": {"name": "r²SCAN, with Löwdin's projections of the states", "program": "our DFT code", "known_error": "In our tests on 61 crystals, our DFT code and VASP agreed within 0.05 eV on a centre and 1 point on a share nine times in ten, but another choice of orbitals often changes a share by 10 to 60% of itself, and typically moves a centre by 0.1 eV, or by 0.3 for an early metal's d and 0.7 for a metal's p."}, "notes": ["Our DFT code projects the states on free atoms' orbitals, made orthogonal by Löwdin's method, and our own script averages over energy, so counts and shares are approximate.", "The values leave out spin–orbit coupling."], "caution": "The crystal's structure or ground state is in some doubt; see the notes after the results.", "values": {"filled_shells": null, "shares_at_the_fermi_level_percent": null}, "structure": {"cell": {"a": 6.375}, "sites": [["Sc", "4a", 0, 0, 0], ["Hf", "4b", 0.5, 0.5, 0.5], ["Ni", "4c", 0.25, 0.25, 0.25], ["Ru", "4d", 0.75, 0.75, 0.75]], "relaxed_in": "r²SCAN", "starting_structure": "a calculated one from the Alexandria database"}, "ground_state": {"method": "r²SCAN", "program": "our DFT code", "energy_above_hull_meV_per_atom": 72, "magnetic_order": "ferromagnetic", "kind_of_order_is_decided_in_this_method": false}, "notes_on_the_results": {"notes": ["A run for this analysis departs from the ground state's: a moment differs by 0.19 μB. So one of the two isn't converged, or they are in different states. For that reason its figures, which follow, don't count as the crystal's values. Filled states per atom, of the shells that this analysis covers, with their centre, and in brackets their mean energies around the 10% and the 90% mark: Sc 3d, 1.9 electrons at −2.57 eV (−4.28 to −0.76); Hf 5d, 3.0 electrons at −2.78 eV (−4.26 to −0.89); Ni 3d, 8.8 electrons at −2.24 eV (−3.34 to −1.23); Ru 4d, 7.5 electrons at −2.65 eV (−3.97 to −1.49). Energies are from the Fermi level, and states are counted down to −12 eV, or −17 for Sc 3d and Hf 5d. A shell may have gaps between its marks, and a little weight in a distant band can pull either one far out. The d shell of Sc is wide enough to take in part of its neighbours' states, so its count can be too high.", "A run for this analysis departs from the ground state's: a moment differs by 0.19 μB. So one of the two isn't converged, or they are in different states. For that reason its figures, which follow, don't count as the crystal's values. States at the Fermi level, per eV and per atom of each element: Sc 3d 0.429, Hf 5d 0.590, Ni 3d 0.763 and Ru 4d 0.388. So the states there are 16% Sc 3d, 22% Hf 5d, 28% Ni 3d, 14% Ru 4d and 19% in other orbitals. The d shell of Sc is wide enough to take in part of its neighbours' states, so its share can be too high. All the states, of both spins, per eV and atom: 0.671 at the Fermi level. Below it they average 0.597 over 0.3 eV and 0.498 over 1.5 eV, and above it 0.704 and 0.733. Within 1.5 eV of the Fermi level, and averaged over about 0.1 eV, that density is highest (1.27) at the lower end of that range. It is lowest (0.32) at −0.70 eV.", "The remaining notes are on the crystal's structure and ground state.", "The magnetic order is undecided, since the lowest states are too close to rank with confidence. DFT often gives a metal weak moments that the real one lacks, so this one's may not be real."]}, "run_times": {"this_property": ["Our DFT code, r²SCAN single point with density of states, 4 runs (4 atoms, 18×18×18 k-mesh for the density of states, spin-polarised): from 1.9 min (10×10×10 k-mesh) to 3.8 min (15×15×15 k-mesh) on 4 vCPUs (AMD EPYC), summing to 11 min."]}}